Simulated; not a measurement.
{"material": "amorphous C₉₅Si₅ at 2.289 g/cm³", "nominal_atomic_percent": {"C": 95.0, "Si": 5.0}, "how_its_cells_were_made": "Learned potentials (NEPs) cooled 6 melts of about 100 atoms (starting temperature 4500 to 5100 K) at 160 to 180 K/ps, at the stated density. Of several coolings of each, the amorphous one of lowest energy was annealed by the learned potential PET-MAD. The amorphous ones were 3 from NEP89. VASP, in r²SCAN+rVV10 without spin, then relaxed each glass's atoms at 0 K. Springs hindered gas molecules from forming while it was hot. The density is an input. So fast a quench leaves far more dangling bonds than a real film has, and the composition may really crystallise or unmix.", "cell": "Number 2 of 3. One cell's values scatter about the glass's.", "atoms_in_the_cell": {"C": 95, "Si": 5}, "structure": {"method": "A learned potential's quench, last relaxed in r²SCAN+rVV10 by our DFT code.", "cubic_cell_side_angstrom": 9.76, "positions_angstrom": {"C": [[4.75, 6.08, 8.63], [1.39, 5.31, 0.98], [4.16, 4.46, 4.16], [1.49, 8.45, 6.48], [3.72, 3.12, 7.66], [2.78, 2.53, 4.2], [6.66, 8.65, 4.09], [0.28, 1.42, 0.06], [4.31, 4.46, 5.57], [4.2, 2.84, 1.04], [3.88, 5.66, 2.09], [2.46, 7.93, 1.97], [9.02, 3.52, 6.97], [1.14, 9.09, 0.29], [4.35, 0.01, 5.12], [4.48, 6.79, 1.23], [2.46, 2.73, 8.26], [7.47, 8.37, 9.5], [9.2, 9.72, 5.71], [0.03, 4.4, 6.21], [4.92, 2.77, 8.37], [7.77, 0.56, 8.07], [0.71, 0.43, 1.05], [4.47, 5.59, 3.36], [2.27, 3.6, 9.35], [6.11, 0.77, 2.49], [6.71, 2.43, 6.43], [7.32, 9.15, 0.94], [5.64, 7.89, 3.55], [1.93, 7.49, 5.52], [8.13, 8.09, 7.2], [6.2, 1.77, 5.24], [7.43, 8.06, 5.06], [3.47, 9.12, 4.06], [0.86, 0.58, 2.48], [7.08, 0.27, 3.53], [7.64, 6.77, 6.99], [1.92, 7.43, 3.17], [1.06, 9.36, 8.65], [5.08, 5.55, 6.1], [4.66, 7.81, 6.8], [2.62, 2.75, 5.59], [1.96, 8.06, 0.69], [7.24, 1.51, 4.41], [5.87, 5.41, 9.14], [6.12, 2.35, 7.75], [4.44, 8.51, 3.03], [1.82, 7.0, 8.35], [8.99, 3.51, 4.06], [3.58, 3.5, 6.3], [1.54, 1.88, 7.59], [8.2, 8.67, 1.92], [3.63, 3.31, 3.5], [3.91, 6.73, 9.61], [8.49, 2.26, 4.84], [5.0, 1.16, 4.66], [2.5, 7.95, 4.34], [5.99, 6.15, 5.17], [8.9, 3.4, 2.69], [3.13, 3.77, 0.68], [6.03, 1.33, 0.06], [0.77, 0.97, 8.5], [7.81, 8.95, 8.29], [1.19, 0.93, 5.22], [0.75, 9.52, 5.93], [4.96, 2.29, 9.75], [1.75, 1.85, 6.21], [1.23, 6.25, 5.56], [6.76, 1.38, 8.59], [0.49, 5.98, 1.79], [0.98, 6.35, 3.15], [5.06, 1.51, 3.08], [9.5, 0.54, 3.31], [1.2, 4.71, 9.27], [2.67, 7.25, 9.46], [1.4, 8.27, 7.8], [8.23, 8.76, 5.95], [7.07, 6.83, 5.69], [9.28, 2.56, 0.28], [7.77, 7.0, 9.74], [2.74, 4.89, 1.46], [4.75, 6.45, 7.21], [8.08, 2.7, 6.24], [0.69, 5.68, 4.35], [1.34, 5.73, 8.05], [8.36, 9.66, 2.91], [4.62, 8.92, 6.24], [9.47, 1.07, 4.73], [4.34, 2.55, 2.45], [3.9, 7.91, 1.98], [5.44, 6.51, 3.9], [6.48, 0.56, 1.15], [9.67, 4.5, 4.76], [8.94, 2.93, 1.56], [0.86, 5.46, 6.72]], "Si": [[8.59, 6.83, 1.58], [7.57, 5.68, 8.46], [2.25, 0.83, 3.68], [6.3, 6.14, 1.07], [9.18, 3.95, 8.79]]}}, "density": {"method": "It's an input.", "g_per_cm3": 2.29}, "pressure": {"method": "The static pressure at that density, in r²SCAN+rVV10 by our DFT code.", "known_error": "It was within 1.5 GPa of VASP's in 19 films. It depends on the quench, and isn't a prediction of a deposited film's stress.", "gpa": 3.0}, "thermal_conductivity": {"method": "Calculated by the harmonic theory of Allen and Feldman, in r²SCAN+rVV10 without spin, by our plane-wave PAW DFT code. That relaxed the cell's atoms again at its volume, to 0.003 eV/Å, and found its force constants by perturbation theory, at 500 eV and the k-point (¼, ¼, ¼). They were interpolated to 4×4×4 wavevectors. The long-ranged forces of the Born charges are left out in this cell, where the filled and empty levels at that k-point, which may be a defect's, lie within 0.5 eV, and the levels there are smeared by 0.05 eV. A mode's diffusivity sums its couplings to the others by the heat flux, and we gave that sum's delta function a Gaussian's standard deviation of 2.5 meV, which is four spacings of the lower half of the modes. The modes have Bose–Einstein statistics, and the structure is frozen at every temperature. Anharmonicity, the long free paths of sound waves, any electrons' heat and a film's interfaces are left out.", "known_error": "It failed its check, and can read far too low. For 17 films of silicon nitride, silicon and carbon at room temperature, it gave a median 0.7 of the measured value, and 0.4 to 1.0 for eight in ten. It told them apart no better than one constant does. Hydrogenated silicon came out at a third of the measured value, and a bulk diamond-like carbon at under a tenth. Three carbon films read 0.8 to 1.5 at room temperature, and 0.4 to 0.9 at 100 K.", "cautions": ["Some of these results are doubtful; see the notes after them."], "at_300_k_w_per_m_k": 1.57, "along_x_y_and_z_at_300_k_w_per_m_k": [1.09, 1.41, 2.22], "by_temperature_w_per_m_k": {"100 K": 0.436, "150 K": 0.764, "200 K": 1.07, "250 K": 1.35, "300 K": 1.57, "400 K": 1.92, "500 K": 2.15, "600 K": 2.3}, "notes_on_the_results": {"cautions": ["In this cell, halving or doubling the Gaussian changes the value at 100 K by 18%."]}}, "notes_on_the_results": {"remarks": ["3 of the 6 melts ended with crystallites or stacked layers, and are left out."]}, "run_times": ["r²SCAN+rVV10 relaxation, perturbation theory and Allen–Feldman sums in our DFT code (100 atoms): 361 s on 16 vCPUs (AMD EPYC)."]}